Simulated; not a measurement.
{"formula": "Ga2SbAs", "space_group": "P-4m2", "property": "barrier to an ion's migration", "of": {"ion": "Ga", "charge": 3, "mechanism": "vacancy", "path": "the easiest"}, "method": {"name": "r²SCAN+rVV10 in a supercell, on paths from nudged elastic bands in the learned potential PET-MAD", "program": "The DFT code, with UPET 0.3.1 and ASE 3.30 for the paths", "known_error": "Ions with a charge of over 2, whose supercells err more, weren't tested against measurements, but plain r²SCAN missed 15 measured barriers of other vacancies by 0.12 eV on average."}, "notes": ["The values leave out spin–orbit coupling.", "The remaining notes are on the crystal's structure and ground state.", "The ground state's two gaps alone don't show whether spin–orbit coupling has inverted the bands.", "With spin–orbit coupling a gap in r²SCAN+rVV10 is usually too narrow, unless the bands are inverted, so it needn't be nearer the real one than the gap without."], "caution": "Some of these results are doubtful; see the notes after them.", "structure": {"cell": {"a": 4.157, "c": 5.88}, "sites": [["Ga", "2g", 0, 0.5, 0.2672], ["Sb", "1a", 0, 0, 0], ["As", "1c", 0.5, 0.5, 0.5]], "relaxed_in": "r²SCAN+rVV10", "starting_structure": "an ordered model of a disordered alloy, made by putting other elements into a structure from the Materials Project or the Crystallography Open Database and relaxing it with the learned potential PET-OMat"}, "values": {"barrier_eV": null}, "ground_state": {"method": "r²SCAN+rVV10", "program": "dft", "energy_above_hull_meV_per_atom": 35, "magnetic_order": "none"}, "notes_on_the_results": {"notes": ["No barrier is given, since with the charge of Ga as a simple ion, the vacancy's supercell has a filled level that is no lower than the bottom of the crystal's conduction band, so the vacancy wouldn't keep that charge in r²SCAN+rVV10.", "The search ran in the learned potential PET-MAD, in a supercell of 64 atoms that repeats every 11.8 Å, with the crystal's lattice held. The vacancy is made by removing Ga³⁺, against a uniform background charge. A real vacancy may take a lower charge than that.", "Energies are counted from the vacancy's lowest form, and the potential's values, with the same correction for the cell's size, are in brackets. Those come from structures that the potential relaxed and DFT didn't. The hop calculated in r²SCAN+rVV10 is one of 4.30 Å along ⟨111⟩, with its saddle at 1.49 eV (1.72).", "The potential's own energies, on structures that it relaxed and DFT didn't, give 1.72 eV. Taken as they stand, DFT's give a path in the ab plane at 1.49 eV, which includes −0.03 eV for the cell's size, from structures that the potential relaxed and DFT didn't. That figure fails a check, so it may be far off, and doesn't count as a value.", "In the supercell the potential has 1.75 eV for the saddle that limits its own easiest path, and on the same structures, with no atom moved, a second potential, PET-OMat, has 1.45 eV.", "The remaining notes are on the crystal's structure and ground state.", "In r²SCAN+rVV10, a gap as narrow as this crystal's is often half the real one, or less."]}, "run_times": {"this_property": ["The learned potential PET-MAD, relaxations and nudged elastic bands for a vacancy's hops (63 atoms, at least 4 paths, minima and saddles relaxed again with 255 atoms): 3.1 min on 16 vCPUs (AMD EPYC).", "The learned potential PET-MAD, finite-difference Hessian to precondition DFT's steps, 2 runs (63 atoms): 87 to 89 s each on 4 vCPUs (AMD EPYC).", "r²SCAN+rVV10 single point, 3 runs (63 atoms, 3 k-points, charged cell): 35 to 49 s each on 4 vCPUs (AMD EPYC), summing to 2.1 min.", "r²SCAN+rVV10 single point, 4 runs (63 atoms, 3 k-points, charged cell): 13 to 19 s each on 16 vCPUs (AMD EPYC), summing to 63 s.", "Together these used 87 vCPU-minutes."]}}